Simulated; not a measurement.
{"formula": "Rb2K2OI2", "space_group": "I4/mmm", "property": "point defect", "of": {"defect": "O vacancy"}, "method": {"name": "HSE06 supercell at one k-point, with the atoms held where r²SCAN+rVV10 left them after a search in PBEsol, and corrected for its size", "program": "VASP 6.6.1, with our DFT code for the band gap and the permittivities, and pydefect 0.10.1 for the correction", "known_error": "Seven anion vacancies' levels were 0.5 eV from measured ones on average."}, "notes": ["Charges from +2 to 0 were calculated, in a supercell of 56 atoms whose images lie 10.6 Å apart. There, at one mean-value k-point, away from Γ, VASP relaxed six defect structures with PBEsol, and then, with r²SCAN+rVV10, the best at each charge that the defect held. A relaxation stops, often at its first step in the second functional, once it is predicted to gain under 4 meV more in the first or 8 meV in the second, and that gain is counted. One that runs out of steps may have up to 50 meV left. The size correction (after Kumagai and Oba) uses a static permittivity of 5.6 to 6.0 by axis.", "VASP then ran HSE06 on three of the defect's structures and on the perfect cell, with the atoms held. Those are the states that were stable in r²SCAN or might become so, and the hybrid hasn't tested any other charge. The valence-band top is the perfect cell's highest level, moved by r²SCAN's step from its k-point to the true top, and the gap of 2.4 eV is HSE06's by our DFT code. These values leave out spin–orbit coupling, which hardly changes the ground state's gap.", "The remaining notes are on the crystal's structure and ground state.", "The gap in r²SCAN+rVV10 is typically 20 to 30% too narrow, by our tests."], "caution": "Some of these results are doubtful; see the notes after them.", "values": {"host_band_gap_eV": 2.44, "stable_charges": [2, 1, 0], "further_charges_may_be_stable": true, "transition_levels": [{"charges": "+2/+1", "above_valence_band_eV": 0.53, "below_conduction_band_eV": 1.91}, {"charges": "+1/0", "above_valence_band_eV": 2.07, "below_conduction_band_eV": 0.37}]}, "structure": {"cell": {"a": 5.289, "c": 17.948}, "sites": [["Rb", "4e", 0, 0, 0.1495], ["K", "4c", 0, 0.5, 0], ["O", "2a", 0, 0, 0], ["I", "4e", 0, 0, 0.3583]], "relaxed_in": "r²SCAN+rVV10", "starting_structure": "a calculated one, made by putting other elements into a structure from the Materials Project or the Crystallography Open Database and relaxing it with the learned potential PET-OMat"}, "ground_state": {"method": "r²SCAN+rVV10", "program": "our DFT code", "energy_above_hull_meV_per_atom": 0, "magnetic_order": "none"}, "notes_on_the_results": {"notes": ["As the Fermi level rises through the gap, the defect's charge goes from +2 to +1, then 0. (+2/+1) lies 0.53 eV above the valence-band top and 1.91 eV below the conduction-band bottom. (+1/0) lies 2.07 eV above the valence-band top and 0.37 eV below the conduction-band bottom. No negative state was found to be stable in the gap.", "Counting from the valence-band top, the study from r²SCAN+rVV10's energies, in the same gap, has (+2/+1) at 0.45 eV; (+1/0) at 2.15 eV.", "At a charge of +2, its 4 nearest K (at first 2.64 Å away) move about 0.2 Å outwards, and its 2 nearest Rb (at first 2.68 Å away) move about 0.5 Å outwards. At a charge of +1, with one unpaired electron and 86% of the atoms' spin on four K and two Rb, its 4 nearest K (at first 2.64 Å away) move about 0.15 Å outwards, and its 2 nearest Rb (at first 2.68 Å away) move about 0.35 Å outwards. At a charge of 0, its 4 nearest K (at first 2.64 Å away) move about 0.1 Å outwards, and its 2 nearest Rb (at first 2.68 Å away) move about 0.35 Å outwards.", "No run was made at a negative charge, since the search stops where PBEsol shows no level of the defect's own for more electrons, so such a state isn't ruled out.", "In the study in r²SCAN, the last hole at a charge of +2 is bound hardly more deeply, if at all, than one that traps itself in the perfect crystal, which gains 0.33 eV with its self-interaction avoided. So it may belong or pass to the host, and that charge may not be stable. HSE06 often makes so wide a gap too narrow, by a few tenths of an eV or, in the widest, by over 2 eV, so levels may lie further from one edge or both than is given, and one just inside the true gap may be missed."]}, "run_times": {"this_property": ["Our DFT code, r²SCAN single point, 2 runs (7 atoms): 6 s (147 k-points) and 7 s (36 k-points) on 4 vCPUs.", "Our DFT code, r²SCAN single point with band energies, 3 runs (7 atoms): from 5 s (36 k-points, bands at 4 k-points) to 11 s (72 k-points, bands at 4 k-points) on 4 vCPUs, summing to 27 s.", "Our DFT code, HSE06 single point (7 atoms, 75 k-points): 34 s on 16 vCPUs (Intel Xeon).", "Our DFT code, r²SCAN DFPT Γ-point phonons, permittivity and Born charges with their ground state (7 atoms, 75 k-points, further k-points of its own for the field's response): 29 s on 16 vCPUs (Intel Xeon).", "pydefect, finite-size charge corrections, 8 runs: 2 to 3 s each on 4 vCPUs, summing to 17 s.", "Its runs, timed or not, include those on the perfect crystal, and the semilocal search for the defect's structures."]}}